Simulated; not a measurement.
{"material": "amorphous SiO₂/largely crystalline HfO₂ with an oxide layer of 50% Sn and 50% Ti, at 10.9×10¹⁴ cations/cm²", "family": "thinner and thicker dipole layers between amorphous silica and largely crystalline hafnia", "design": {"dopant": "Ti", "codopant": "Sn", "share": 50, "cations": 12}, "added_cations_1e14_per_cm2": {"Sn": 5.44, "Ti": 5.44}, "method": "Learned potentials made this structure. NEP89 quenched the two films, and PET-MAD relaxed them, and then, with every mass set to 25 u, melted the middle of the stack at 5000 K, held it at 3200 K for 4.5 ps, cooled it to 1400 K in 9 ps and then to 100 K, and relaxed it. r²SCAN at 500 eV (PAW, Γ point, dipole correction) then relaxed it for up to 12 steps, towards 0.12 eV/Å. Atoms tagged 0 stayed where the potentials put them, and those tagged 2 moved as one body. The undoped stacks' and crystalline oxides' values were calculated beforehand in the DFT code, with the same PAW files. A threshold shift is the vacuum step of a blank, which is the same stack with a layer of HfO₂, less this stack's. The blank's layer has as many cations as this one. What HSE06 adds to the blank is taken from a blank with eight. No cell was tested for whether bonds still join the silica to the hafnia.", "check_against_measurements": "At this dose the method failed its check. With La, Al and Y, mean shifts from the blank were 0.37 V off, where predicting no shift gives 0.29, though the three came out in the measured order. From the stack with no layer, which wasn't the check's zero, they were 0.20 V off. The measured values were interpolated or scaled from other doses, and the other elements and quantities are unchecked at this one. No measured shift was compared for Sn. Measured with Ti alone, in other stacks: about +0.25 V for 1 nm of its oxide (Maeng et al., Applied Physics Letters 96, 082905, 2010).", "limits": "There is no silicon channel, gate metal or fixed charge, and the layer was put at the interface by hand. The potentials have no explicit long-range electrostatics. PET-MAD's energies favour large dipoles more than r²SCAN's do, so it probably exaggerates differences between layers. The slab's free faces can set its gap. The melt's height is fixed by an assumed volume for each oxide, which the added thickness mostly repeats.", "note": "This is one small glass. Its step scatters from glass to glass by 0.6 to 1.2 V, depending on the layer, so only the mean of many is a prediction. A state's shares are as the DFT code divides it among the atoms, and another division would give other shares.", "zero_of_the_shifts": "The blank only adds HfO₂ to HfO₂, which should shift nothing, yet its vacuum step lies 0.41 ± 0.05 V from that of the stack with no layer, for an unknown cause. So the zero of these shifts is unsure by about that much, and those from the blank were mostly more negative than the measured ones. This layer's mean shift is negative from the blank and positive from the stack with no layer, so the calculation doesn't show which way it moves a threshold.", "threshold_shift_of_all_cells_V": {"mean": -0.137, "standard_error": 0.065, "cells": 120, "mean_from_the_stack_with_no_layer": 0.294}, "r2SCAN": {"vacuum_step_hafnia_less_silica_eV": -0.807, "slab_gap_eV": 1.195, "highest_filled_state_shares": {"O": 0.96, "Si": 0.0, "Hf": 0.04, "Ti": 0.0, "Sn": 0.0}, "lowest_empty_state_shares": {"O": 0.47, "Si": 0.01, "Hf": 0.02, "Ti": 0.13, "Sn": 0.36}, "threshold_shift_V": -0.942, "largest_force_left_eV_per_angstrom": 1.569, "dopants": {"Sn": {"effective_coordination_number": 5.29, "oxygen_bond_angstrom": 2.053, "share_of_its_oxygens_on_Si": 0.15, "share_of_its_oxygens_on_Hf": 0.63}, "Ti": {"effective_coordination_number": 4.32, "oxygen_bond_angstrom": 1.882, "share_of_its_oxygens_on_Si": 0.41, "share_of_its_oxygens_on_Hf": 0.23}}, "Si_O_Si_bridges": 42, "oxygens_on_one_Si": 13, "O_O_bonds": 0}, "structure_from_the_learned_potentials": {"cell_angstrom": [10.5, 10.5, 31.0], "elements": "O Si O O O Si Si Si Si O O Si O O O O Si O O O O O O Si O Si O O O O O Si O O O O Si O O Si O O Si O Si Si O O O Si Si Si Si O Si Si O Si O O O Si Si O O O O O O O O O O Hf O O O Hf Hf Hf O O O Hf O O O O Hf Hf Hf Hf O Hf Hf O O O O O Hf Hf O O O Hf Hf Hf O O O O O O O Hf O O O O O O O Hf O O Hf Hf Hf O O Hf O O O O Hf O O O O O O Hf O O O O O O O O Ti O O O Ti O Sn Sn Sn O O Sn O O Sn O O O Ti Sn O O O Ti O Ti Ti O", "tags": "100111011111110000011000110101110111101010111000010100011101000001110001222211122121211111112122112221212221222211121112211212122111221122112212111111111111111111111111111111111111", "positions_angstrom": [[7.02, 9.515, 11.926], [4.524, 10.298, 6.107], [1.972, 4.996, 6.653], [3.355, 0.006, 10.158], [4.174, 9.278, 15.39], [5.613, 2.722, 11.506], [3.104, 3.962, 7.223], [8.532, 6.339, 14.281], [6.194, 8.414, 11.043], [1.04, 8.803, 10.266], [8.165, 6.901, 12.822], [0.669, 10.153, 11.098], [9.841, 0.87, 14.726], [6.99, 2.818, 10.622], [4.598, 0.019, 7.745], [3.506, 0.895, 5.444], [0.924, 6.164, 7.118], [7.426, 4.479, 6.5], [9.435, 8.549, 8.817], [9.742, 5.31, 14.165], [7.397, 7.576, 10.366], [1.912, 10.171, 7.048], [0.801, 6.593, 8.687], [9.848, 1.529, 6.451], [8.863, 7.632, 15.25], [8.3, 6.58, 11.245], [3.828, 8.836, 5.883], [8.229, 1.18, 12.568], [4.62, 3.964, 6.556], [5.122, 1.208, 11.377], [4.559, 3.777, 10.838], [0.047, 7.67, 9.634], [3.237, 8.404, 8.401], [8.251, 2.976, 14.407], [4.451, 3.937, 15.405], [4.088, 10.002, 12.876], [3.605, 0.596, 11.745], [7.57, 10.186, 7.7], [10.473, 2.564, 12.832], [2.565, 8.672, 6.927], [9.805, 9.731, 11.915], [9.697, 3.078, 6.858], [9.212, 1.891, 13.656], [4.186, 5.189, 13.142], [3.955, 6.564, 12.351], [2.15, 1.126, 6.327], [9.974, 0.565, 7.764], [9.91, 5.659, 6.734], [6.497, 2.114, 7.087], [3.229, 4.549, 10.31], [7.138, 0.727, 6.517], [8.338, 10.407, 11.592], [8.919, 4.444, 7.206], [8.658, 4.427, 8.824], [4.135, 9.626, 9.03], [7.341, 4.15, 9.767], [5.406, 9.012, 9.788], [3.285, 9.099, 13.976], [6.092, 4.233, 8.702], [0.442, 1.115, 10.358], [2.488, 2.455, 7.222], [8.942, 10.105, 8.582], [6.124, 3.7, 7.159], [1.508, 7.546, 6.444], [8.492, 1.073, 5.672], [7.612, 5.151, 11.0], [8.433, 0.206, 10.0], [9.828, 6.767, 10.767], [3.309, 4.565, 8.688], [6.03, 0.002, 5.571], [0.724, 1.404, 5.594], [1.84, 3.773, 10.706], [3.656, 2.592, 23.738], [5.406, 3.708, 24.02], [0.159, 5.119, 23.538], [5.399, 5.079, 25.489], [3.4, 9.847, 19.928], [7.209, 8.005, 21.258], [3.701, 8.066, 20.954], [7.159, 1.126, 25.129], [7.156, 10.369, 23.547], [5.424, 9.072, 21.713], [1.905, 10.329, 25.501], [3.683, 3.132, 20.751], [7.153, 7.843, 23.73], [1.906, 8.75, 21.854], [8.954, 8.798, 21.954], [2.634, 7.983, 17.688], [8.892, 0.212, 18.961], [5.542, 10.238, 19.629], [0.181, 9.796, 21.468], [4.309, 0.918, 16.15], [3.644, 5.119, 23.538], [7.006, 4.854, 21.456], [8.91, 3.707, 24.022], [8.903, 5.082, 25.49], [2.344, 4.716, 17.658], [2.74, 6.573, 19.985], [8.911, 10.33, 25.499], [5.406, 10.33, 25.502], [5.404, 8.96, 24.03], [1.839, 0.335, 19.088], [3.653, 10.368, 23.546], [2.33, 2.383, 19.247], [0.158, 2.592, 23.74], [3.65, 6.37, 25.123], [1.906, 3.71, 24.026], [0.036, 2.639, 21.394], [0.158, 10.37, 23.542], [0.152, 7.844, 23.733], [5.41, 2.272, 25.549], [1.898, 7.523, 25.553], [1.945, 3.442, 21.835], [5.16, 10.155, 17.647], [4.974, 1.646, 20.163], [3.657, 1.123, 25.129], [7.414, 9.449, 19.889], [4.526, 2.433, 17.494], [5.36, 3.729, 21.843], [1.909, 2.272, 25.556], [5.404, 7.52, 25.551], [8.854, 3.695, 21.953], [9.894, 4.385, 17.354], [7.151, 6.373, 25.118], [4.575, 4.187, 19.251], [7.149, 5.118, 23.534], [1.179, 0.585, 15.535], [8.904, 8.96, 24.026], [0.158, 1.121, 25.13], [7.5, 4.072, 19.59], [4.782, 6.097, 17.195], [10.027, 7.935, 16.969], [7.16, 2.593, 23.736], [8.9, 7.522, 25.55], [8.138, 6.446, 17.695], [1.313, 0.943, 21.073], [1.902, 8.96, 24.026], [3.652, 7.843, 23.739], [8.539, 9.399, 17.406], [7.149, 1.201, 18.682], [1.903, 5.08, 25.5], [8.907, 2.273, 25.556], [5.85, 6.491, 21.45], [0.152, 6.374, 25.123], [3.062, 2.175, 12.325], [1.843, 0.255, 12.045], [0.495, 9.509, 16.579], [5.738, 3.108, 13.115], [6.308, 7.842, 16.351], [2.513, 0.546, 17.197], [8.309, 6.335, 20.623], [0.205, 9.546, 19.465], [3.478, 3.59, 13.821], [3.031, 1.644, 14.861], [10.472, 1.347, 18.308], [6.079, 1.676, 15.423], [6.713, 6.007, 16.678], [1.839, 9.654, 14.351], [0.519, 4.714, 15.515], [7.505, 9.456, 15.551], [6.136, 2.883, 18.716], [10.494, 3.922, 19.811], [0.965, 2.798, 16.105], [4.564, 8.228, 17.282], [3.163, 7.591, 13.354], [3.227, 6.066, 10.95], [0.851, 3.15, 18.08], [6.43, 4.113, 17.011], [9.351, 0.974, 20.871], [0.108, 6.825, 18.76], [6.5, 3.273, 14.828], [9.149, 5.324, 19.052], [5.082, 8.14, 19.301], [1.951, 4.316, 14.162], [7.219, 5.552, 14.937], [1.26, 2.263, 11.585], [5.292, 7.416, 11.937], [1.912, 6.51, 18.374], [4.158, 4.319, 17.213], [0.856, 6.515, 16.278]]}, "structure_after_r2SCAN": {"cell_angstrom": [10.5, 10.5, 31.0], "elements": "O Si O O O Si Si Si Si O O Si O O O O Si O O O O O O Si O Si O O O O O Si O O O O Si O O Si O O Si O Si Si O O O Si Si Si Si O Si Si O Si O O O Si Si O O O O O O O O O O Hf O O O Hf Hf Hf O O O Hf O O O O Hf Hf Hf Hf O Hf Hf O O O O O Hf Hf O O O Hf Hf Hf O O O O O O O Hf O O O O O O O Hf O O Hf Hf Hf O O Hf O O O O Hf O O O O O O Hf O O O O O O O O Ti O O O Ti O Sn Sn Sn O O Sn O O Sn O O O Ti Sn O O O Ti O Ti Ti O", "tags": "100111011111110000011000110101110111101010111000010100011101000001110001222211122121211111112122112221212221222211121112211212122111221122112212111111111111111111111111111111111111", "positions_angstrom": [[7.058, 9.355, 11.892], [4.524, 10.298, 6.107], [1.972, 4.996, 6.653], [3.36, -0.0, 10.152], [4.163, 8.886, 15.302], [5.725, 2.508, 11.459], [3.104, 3.962, 7.223], [8.782, 6.29, 14.086], [6.214, 8.318, 10.95], [1.033, 8.772, 10.278], [8.274, 6.91, 12.709], [0.664, 10.074, 11.161], [9.292, 0.126, 14.856], [7.039, 2.701, 10.523], [4.598, 0.019, 7.745], [3.506, 0.895, 5.444], [0.924, 6.164, 7.118], [7.426, 4.479, 6.5], [9.435, 8.549, 8.817], [9.92, 5.179, 13.934], [7.383, 7.455, 10.248], [1.912, 10.171, 7.048], [0.801, 6.593, 8.687], [9.848, 1.529, 6.451], [9.132, 7.626, 15.046], [8.309, 6.498, 11.152], [3.828, 8.836, 5.883], [8.18, 1.048, 12.564], [4.62, 3.964, 6.556], [5.229, 0.996, 11.396], [4.58, 3.582, 10.93], [0.043, 7.657, 9.613], [3.237, 8.404, 8.401], [8.364, 2.657, 14.596], [4.609, 3.427, 15.186], [4.086, 9.722, 12.805], [3.684, 0.415, 11.758], [7.57, 10.186, 7.7], [10.606, 1.953, 13.299], [2.565, 8.672, 6.927], [9.796, 9.635, 11.959], [9.697, 3.078, 6.858], [9.135, 1.465, 13.795], [4.519, 5.164, 13.169], [4.05, 6.431, 12.297], [2.15, 1.126, 6.327], [9.974, 0.565, 7.764], [9.91, 5.659, 6.734], [6.497, 2.114, 7.087], [3.257, 4.359, 10.301], [7.138, 0.727, 6.517], [8.338, 10.284, 11.567], [8.919, 4.444, 7.206], [8.658, 4.427, 8.824], [4.135, 9.626, 9.03], [7.35, 4.098, 9.743], [5.422, 9.003, 9.754], [3.232, 8.834, 13.9], [6.092, 4.233, 8.702], [0.412, 1.091, 10.552], [2.488, 2.455, 7.222], [8.942, 10.105, 8.582], [6.124, 3.7, 7.159], [1.508, 7.546, 6.444], [8.492, 1.073, 5.672], [7.609, 5.056, 11.016], [8.451, 0.175, 10.014], [9.831, 6.696, 10.693], [3.309, 4.565, 8.688], [6.03, 0.002, 5.571], [0.724, 1.404, 5.594], [1.921, 3.533, 10.766], [3.97, 2.14, 23.564], [5.72, 3.257, 23.845], [0.473, 4.667, 23.363], [5.713, 4.628, 25.314], [3.661, 9.458, 19.781], [7.515, 7.636, 21.112], [4.01, 7.665, 20.849], [7.472, 0.674, 24.954], [7.47, 9.917, 23.373], [5.702, 8.702, 21.488], [2.219, 9.877, 25.326], [3.96, 2.83, 20.587], [7.467, 7.391, 23.556], [2.211, 8.299, 21.662], [9.28, 8.378, 21.758], [2.906, 7.473, 17.592], [9.155, -0.082, 18.978], [5.769, 9.865, 19.512], [0.508, 9.359, 21.364], [4.431, 0.473, 16.03], [3.958, 4.668, 23.363], [7.312, 4.477, 21.306], [9.223, 3.255, 23.848], [9.216, 4.63, 25.315], [2.635, 4.381, 17.426], [3.065, 6.064, 19.935], [9.225, 9.878, 25.325], [5.72, 9.878, 25.328], [5.717, 8.508, 23.855], [2.09, -0.014, 19.014], [3.967, 9.916, 23.371], [2.576, 2.073, 19.054], [0.472, 2.14, 23.566], [3.963, 5.919, 24.949], [2.22, 3.258, 23.852], [0.342, 2.313, 21.238], [0.472, 9.918, 23.367], [0.466, 7.392, 23.558], [5.724, 1.82, 25.374], [2.212, 7.071, 25.378], [2.256, 3.063, 21.637], [5.349, 9.811, 17.512], [5.199, 1.32, 19.905], [3.971, 0.671, 24.954], [7.664, 9.119, 19.757], [4.891, 2.099, 17.202], [5.659, 3.348, 21.593], [2.223, 1.82, 25.382], [5.718, 7.068, 25.376], [9.15, 3.308, 21.751], [10.119, 4.052, 17.145], [7.465, 5.921, 24.944], [4.845, 3.875, 18.937], [7.463, 4.666, 23.359], [1.328, 0.237, 15.522], [9.218, 8.508, 23.851], [0.472, 0.669, 24.955], [7.735, 3.748, 19.338], [5.111, 5.825, 16.825], [10.374, 7.536, 16.862], [7.474, 2.142, 23.561], [9.213, 7.07, 25.375], [8.413, 6.154, 17.463], [1.598, 0.559, 20.929], [2.216, 8.508, 23.852], [3.965, 7.391, 23.564], [8.823, 9.106, 17.34], [7.433, 0.864, 18.48], [2.217, 4.628, 25.325], [9.221, 1.821, 25.381], [6.158, 6.121, 21.312], [0.466, 5.922, 24.948], [3.19, 1.959, 12.377], [1.892, 0.128, 12.069], [0.807, 9.138, 16.589], [5.911, 2.841, 13.084], [6.629, 7.822, 16.046], [2.705, 0.227, 17.081], [8.581, 5.966, 20.41], [0.455, 9.214, 19.337], [3.788, 3.543, 13.556], [3.108, 0.984, 14.76], [10.708, 1.007, 18.128], [6.485, 0.831, 15.247], [7.003, 5.739, 16.423], [1.739, 9.306, 14.209], [0.661, 4.366, 15.244], [7.971, 9.328, 15.626], [6.401, 2.52, 18.528], [10.766, 3.601, 19.609], [1.075, 2.422, 15.881], [4.802, 7.892, 17.099], [3.135, 7.347, 13.254], [3.27, 5.834, 10.996], [1.077, 2.8, 17.885], [6.7, 3.778, 16.668], [9.643, 0.639, 20.779], [0.395, 6.432, 18.615], [6.571, 2.647, 14.885], [9.396, 4.967, 18.859], [5.334, 7.744, 19.094], [2.13, 4.027, 13.898], [7.494, 5.497, 14.735], [1.351, 2.092, 11.798], [5.315, 7.322, 11.827], [2.218, 6.064, 18.381], [4.432, 4.011, 17.054], [0.995, 6.177, 15.964]]}, "run_times": ["melt and quench of 2 cells with the learned potential PET-MAD, 64 runs (180 atoms): 2,502 to 6,397 s each on 4 vCPUs (AMD EPYC, Intel Xeon).", "r²SCAN relaxation, 127 runs (180 atoms): 124 to 801 s each on 16 vCPUs (AMD EPYC, Intel Xeon).", "HSE06 single point, 4 runs (180 atoms): 538 to 1,555 s each on 16 vCPUs (AMD EPYC, Intel Xeon)."]}